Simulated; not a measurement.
{"formula": "Sr2YPuO6", "space_group": "P2_1/c", "property": "refractive index and optical absorption", "method": {"name": "r²SCAN by independent particles, moved to HSE06's gap, without excitons, local fields, phonons or spin–orbit coupling", "program": "dft", "known_error": "We have no test on magnets, and in our tests on 54 other crystals with direct gaps over 1.2 eV, it missed the refractive index measured below the gap by 3% on average."}, "notes": ["Spin–orbit coupling, which is left out, splits a partly filled f shell, and may change the gap and this spectrum markedly.", "The onsets share the error of HSE06's gap. We have no test on such magnets, and in our tests on four magnetic dioxides of actinides HSE06 missed the measured gap by 0.3 eV on average.", "The remaining notes are on the crystal's structure and ground state.", "A partly filled 5f shell has several states in r²SCAN, and a calculation can end in one that is up to 0.1 eV per atom above the lowest, with another gap and another ranking of the magnetic orders.", "r²SCAN puts the filled 5f levels of plutonium too high and the empty ones too low, so the real gap may be much wider than r²SCAN's, as it was by 1.5 to 2 eV in our tests of three dioxides.", "r²SCAN can choose the wrong magnetic order, or give one to a crystal that really has none."], "caution": "Some of these results are doubtful; see the notes after them.", "values": {"refractive_index_at_long_wavelengths": 1.97, "electronic_permittivity": 3.86, "refractive_index_at_589_nm": 2.01, "refractive_index_at_589_nm_by_polarisation": {"at 51° from c": 2.0, "along b": 2.01, "at 16° from a": 2.01}, "birefringence_at_long_wavelengths": 0.015, "birefringence_at_589_nm": 0.017, "abbe_number": 32, "onset_of_direct_absorption_at_1_per_μm_eV": 3.92, "onset_above_band_gap_eV": 0.81, "onset_of_direct_absorption_at_10_per_μm_eV": 5.03, "direct_absorption_at_589_nm_per_μm": 0, "efficiency_of_an_ideal_solar_cell_0.5_μm_thick_by_direct_absorption_percent": 0.5}, "structure": {"cell": {"a": 5.933, "b": 6.057, "c": 10.323, "beta": 125.1}, "sites": [["Sr", "4e", 0.2608, 0.0438, 0.7491], ["Y", "2a", 0, 0, 0], ["Pu", "2d", 0.5, 0, 0.5], ["O", "4e", 0.1591, 0.0363, 0.2572], ["O", "4e", 0.262, 0.699, 0.0504], ["O", "4e", 0.357, 0.2129, 0.0546]], "relaxed_in": "r²SCAN", "starting_structure": "a calculated one from the Alexandria database"}, "ground_state": {"method": "r²SCAN", "program": "dft", "energy_above_hull_meV_per_atom": 0, "magnetic_order": "antiferromagnetic"}, "notes_on_the_results": {"notes": ["Every transition is moved up by 1.77 eV, which makes the least direct gap 3.11 eV, as in HSE06. That is also its band gap.", "The transition across r²SCAN's least direct gap is forbidden or nearly so: its Kane energy 2|p|²/m is under 0.01 eV. No transition at that point up to 3.0 eV higher has a mean Kane energy of 1 eV.", "Direct absorption that is under 1 per μm, but can still matter in a thick piece, begins at the least direct gap of 3.11 eV.", "Some polarisation reaches 1 per μm at 3.90 eV, and each has done so by 4.26 eV. But they don't all reach it at once until 4.90 eV.", "Up to 10 eV, the mean ε₂, smoothed by 0.1 eV, has peaks of 0.29 at 4.1 eV, 1.8 at 5.4 eV, 3.7 at 6.5 eV and 4.3 at 7.4 eV.", "Sunlight (AM1.5G) offers 1.3 mA/cm² above the band gap of 3.11 eV, of which a film 500 nm thick on a mirror, with no reflection at its front, absorbs 0.2. With only the radiative loss of a perfect absorber with that gap, a film's efficiency would be 0.5%. That is as uncertain as the absorption near the edge.", "The shift exceeds the gap that it corrects, so the strength of the absorption near the edge is uncertain. Where that absorption is strong, the index is uncertain too, even at long wavelengths. In a magnet one shift for all transitions is crude, and those within an ion's own shell, which colour many such crystals, are missing. With Pu, spin–orbit coupling could lower the edge by anything from almost nothing to about 1.2 eV, and no value from this spectrum is corrected for that. If p, d or f levels of Pu form a band edge, spin–orbit coupling mixes them, which can brighten a weak or forbidden transition, though not one that parity forbids, and can shrink the spread between polarisations. r²SCAN misplaces the f levels of Pu, so the transitions from or to them are unreliable.", "The remaining notes are on the crystal's structure and ground state.", "The ground state's moments on plutonium are the spins alone, without the orbital moments that spin–orbit coupling brings. The real moments on plutonium, and their order, may be quite different, or they may vanish."]}, "run_times": {"this_property": ["HSE06 single point with band energies, 2 runs (40 atoms, 12 k-points, bands at 4 k-points, spin-polarised): 60 to 62 min each on 32 vCPUs (Intel Xeon).", "PBEsol+U single point, 2 runs (40 atoms, 9 k-points, spin-polarised): 28 s to 8.6 min each on 4 vCPUs (Intel Xeon).", "PBEsol+U search for the lowest filling of the orbitals (40 atoms, 9 k-points, spin-polarised, light settings): 9.3 min on 4 vCPUs (Intel Xeon).", "HSE06 single point with band energies, with its SCF unconverged (40 atoms, 12 k-points, bands at 4 k-points, spin-polarised): 7.4 min on 32 vCPUs (Intel Xeon).", "r²SCAN single point with independent-particle optics, 2 runs (40 atoms, 72 k-points, spin-polarised): 9.3 min (1 k-point for the optics, 160 empty bands) and 78 min (234 empty bands, k·p interpolation between the k-points) on 32 vCPUs (Intel Xeon).", "Together these used 117 vCPU-hours."]}}